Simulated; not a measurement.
{"what": "The passage of one Ta atom through monolayer 1H-TaS₂ with one Ta vacancy.", "series": ["Metals through monolayer 1H-TaS₂ with one Ta vacancy (the metal changes)", "Ta through openings in monolayer 1H-TaS₂ (the opening changes)", "Ta through sheets with one metal vacancy (the sheet changes)"], "method": "Plane-wave PAW DFT in our DFT code, with a smooth cutoff about 330 eV, Gaussian smearing of 0.1 eV, a dipole correction and a search for lower electronic states at each minimum and top. Structures, and every value that names no other method, are from rev-vdW-DF2 on a shifted 2×2 k-mesh, at its own lattice constant. The values of r²SCAN+rVV10, RPBE are single points at those structures, and not their own minima or saddles. RPBE has no dispersion. In our tests r²SCAN+rVV10 made cells of this sheet magnetic with no guest, which is probably false and makes that method's values noisy. Each value under energies includes the change that rev-vdW-DF2 gave on a shifted 4×4 k-mesh. The periodic cell is neutral, with one guest, and the sheet free-standing, with no substrate, metal film or field. Energies are static, with no zero-point or thermal terms, and with collinear spin and no spin–orbit coupling.", "search": "The learned potential PET-MAD-S 1.6 proposed the structures: it dropped the atom on up to ten spots of each face (or of one, where they're alike) and put it at 16 random places in the sheet, all within 2.5 Å of the defect's middle. The minima and tops given here were then relaxed in rev-vdW-DF2, with every atom free and the cell fixed, the tops by a climbing elastic band. The atom was also dropped into the widest channel in rev-vdW-DF2 itself. The path is the lowest over all those hops, which may be joined through copies by symmetry. Hops that looked far lower than the highest weren't climbed. No path was tried on which the atom stays behind in place of one of the sheet's, so a lower route may exist.", "lab_check": "The barriers are unchecked, as we found no measured one for a metal's passage through a known opening. Against related measurements, mostly on supported sheets or bulk crystals, r²SCAN+rVV10 missed two of our marks. Taking a top under the free atom's energy plus 0.3 eV as passable, it gave 4 of 5 reported outcomes (3 of them inferred with DFT's help), but not the only one that was blocked, Au at bilayer silica. For K on graphene it gave a binding 46% (0.46 eV) stronger, and a height just over 7% lower, than those on graphite, against marks of 25% and 7%. It met our marks on 6 bond lengths in graphene's holes (1.2% off on average; 4 are EXAFS fits of N-doped carbon powders) and on adatoms' sites and magnetism (5 of 6 right, but not Co's site).", "known_errors": "The search can miss a lower path or minimum. A second one, with other random starts and twice the effort, moved 5 of 58 random cases' barriers by over 0.1 eV: one down by 0.4 eV (53%), and four up by 8 to 14%. Another learned potential led DFT to a barrier over 0.1 eV lower in 2 of 27 (by 4 to 5%), and to such a deeper minimum in 1 of 28 (by 7% of its binding). Cells about twice as large moved 10 barriers by 0.05 eV on average (1.5% of their mean, but 45% of the smallest), and their binding energies by up to 7%, though the cases that depend most on the k-mesh weren't among them. In 4 cases VASP, on the same structures, differed by up to 0.02 eV in the barrier (at most 8%) and up to 0.13 eV in the binding energy (29% of that one).", "definitions": "A minimum counts if the guest has pulled none of the sheet's atoms from its place and lies within 3.3 Å of the defect's axis, or else only where no other was found. A landing is the lowest such one that an atom dropped from that side relaxed into, which can lie within the sheet, or at which the proposed paths stopped at over 2.1 Å from the middle on that side, if the way from there has the same top. A barrier is the path's top over that landing, so it leaves out the energy to get away again afterwards. The binding energy is the free atom's and the empty sheet's, less that of the deepest minimum that counts, which needn't lie on the path. A height is over the sheet's middle plane, as that lies about the atom. The solid metal is bcc Ta.", "empty_sheet": {"cell": "S32Ta15", "unstrained_lattice_constant_A": 3.325, "faces_are_alike": true, "widest_straight_channel_radius_to_the_nuclei_A": 1.86, "cell_moment_muB": {"rev-vdW-DF2": 0.0, "r²SCAN+rVV10": 0.96, "RPBE": 0.0}, "work_function_of_the_upper_face_eV": 5.86, "about": "This is the lowest form that was found from starts near the plain cut. One whose atoms have hopped to other sites could be lower.", "largest_move_as_the_opening_relaxed_A": 0.86}, "free_atom_moment_muB": {"rev-vdW-DF2": 3.0, "r²SCAN+rVV10": 3.0, "RPBE": 3.0}, "outcome": "From above the atom relaxes as far as it does from below, so no barrier was found on the way in. What holds it back is the depth of its minimum. Another drop stopped further out, at a height of 2.2 Å and 5.4 eV higher in rev-vdW-DF2, and the hop in from there wasn't climbed. In rev-vdW-DF2 the opening holds the atom 6.3 eV more tightly than the perfect sheet does, so getting away costs more than passing.", "energies": {"barrier_from_above_eV": {"rev-vdW-DF2": 0.0}, "binding_energy_eV": {"rev-vdW-DF2": 13.68, "r²SCAN+rVV10": 14.23, "RPBE": 12.84}, "deepest_minimum_over_the_solid_metal_eV": {"rev-vdW-DF2": -5.42}, "deepest_minimum_over_an_adatom_on_the_perfect_sheet_eV": {"rev-vdW-DF2": -6.34, "r²SCAN+rVV10": -7.28, "RPBE": -6.46}}, "agreement": {"binding_energy": "The 3 functionals span 1.39 eV (10% of rev-vdW-DF2's value), and agree on the sign."}, "landing_from_above": {"height_A": -0.0, "nearest_neighbours_A": {"S": [2.47, 2.47, 2.47, 2.47, 2.47, 2.47], "Ta": [3.34, 3.34, 3.36, 3.36, 3.37, 3.37]}, "guest_hirshfeld_moment_muB": 0.0, "guest_bader_charge_e": 1.77, "sheet_bonds_opened": ["S–S from 2.12 to 3.11 Å", "S–S from 2.13 to 3.12 Å"], "largest_move_of_a_sheet_atom_A": 0.85, "cell_moment_muB": {"rev-vdW-DF2": 0.0, "r²SCAN+rVV10": 0.03, "RPBE": 0.01}, "work_function_of_the_upper_face_eV": 6.11}, "structures": {"about": "Cartesian positions in Å, from rev-vdW-DF2, of the guest and of 24 of the sheet's atoms about its way.", "cell": [[13.302, 0.0, 0.0], [-6.651, 11.52, 0.0], [0.0, 0.0, 17.0]], "empty": ["S 1.64 -0.95 1.35", "S 1.39 -0.86 -0.76", "Ta -1.85 3.03 -0.14", "S -0.05 1.65 0.78", "S 0.00 1.89 -1.33", "S -1.63 4.79 1.53", "Ta 1.71 -3.12 0.14", "S 3.33 -3.81 -1.53", "Ta 3.54 0.04 0.10", "S 4.96 -0.98 -1.55", "Ta 1.81 3.04 -0.10", "S 3.31 1.97 1.58", "S 3.36 1.88 -1.58", "S 1.63 4.79 1.55", "S -4.95 -0.94 1.52", "S -3.30 -3.82 -1.52", "Ta -3.27 -0.07 -0.10", "S -1.78 -1.04 1.64", "S -1.80 -1.02 -1.65", "S -3.28 1.90 1.48", "S -3.36 1.91 -1.67", "Ta -1.69 -2.81 0.10", "S -0.03 -3.86 1.66", "S 0.01 -3.79 -1.48"], "landing_from_above": ["Ta 0.00 0.00 0.00", "S 1.66 -0.96 1.55", "S 1.66 -0.96 -1.55", "Ta -1.68 2.91 0.00", "S -0.01 1.92 1.56", "S -0.01 1.92 -1.56", "S -1.66 4.80 1.58", "Ta 1.70 -2.90 0.00", "S 3.33 -3.84 -1.58", "Ta 3.36 -0.03 0.00", "S 4.99 -0.97 -1.58", "Ta 1.66 2.90 0.00", "S 3.32 1.92 1.55", "S 3.32 1.92 -1.55", "S 1.65 4.81 1.57", "S -4.99 -0.96 1.58", "S -3.34 -3.83 -1.57", "Ta -3.36 0.00 0.00", "S -1.67 -0.95 1.56", "S -1.67 -0.95 -1.56", "S -3.32 1.92 1.57", "S -3.32 1.92 -1.56", "Ta -1.68 -2.88 0.00", "S 0.00 -3.83 1.55", "S 0.00 -3.83 -1.55"]}, "run_times": ["relaxation with rev-vdW-DF2 in our DFT code (3 atoms): 9 s on 8 vCPUs (AMD EPYC).", "starting structures, relaxed by the learned potential PET-MAD-S 1.6 (47 atoms): 48 s on 4 vCPUs (AMD EPYC).", "rev-vdW-DF2 relaxations in our DFT code, with searches for lower electronic states, 25 runs (47 to 48 atoms): 83 to 464 s each on 16 vCPUs (AMD EPYC).", "a search for resting places and paths, by the learned potential PET-MAD-S 1.6 (48 atoms): 108 s on 8 vCPUs (AMD EPYC).", "single points in our DFT code, with searches for lower electronic states, by rev-vdW-DF2, r²SCAN+rVV10, RPBE, 3 runs (1 to 48 atoms): 77 to 2,170 s each on 16 vCPUs (AMD EPYC).", "rev-vdW-DF2 relaxation of the solid metal in our DFT code (1 atoms): 13 s on 8 vCPUs (AMD EPYC)."]}